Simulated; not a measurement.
{"formula": "Ca2Au2SbP", "space_group": "P3m1", "property": "band gap", "method": {"name": "HSE06, without phonons or spin–orbit coupling, but for the values that name the coupling", "program": "dft", "known_error": "In our tests HSE06 closed several narrow gaps, of up to 0.3 eV, and an optical one of 0.75 eV. A zero can also be false where the real crystal has a lower symmetry."}, "structure": {"cell": {"a": 4.475, "c": 8.049}, "sites": [["Ca", "1a", 0, 0, 0], ["Ca", "1a", 0, 0, 0.4716], ["Au", "1b", "1/3", "2/3", 0.2287], ["Au", "1c", "2/3", "1/3", 0.7079], ["Sb", "1b", "1/3", "2/3", 0.7516], ["P", "1c", "2/3", "1/3", 0.2409]], "relaxed_in": "r²SCAN", "starting_structure": "a calculated one from the Open Quantum Materials Database"}, "values": {"band_gap_eV": 0.0, "band_gap_with_spin_orbit_eV": 0.0}, "ground_state": {"method": "r²SCAN", "program": "dft", "energy_above_hull_meV_per_atom": 58, "band_gap_eV": 0.0, "band_gap_with_spin_orbit_eV": 0.0, "magnetic_order": "none"}, "notes_on_the_results": {"notes": ["The valence and conduction bands overlap, by at least 0.39 eV.", "When HSE06 is made self-consistent with spin–orbit coupling, any gap is still under 0.05 eV."]}, "run_times": {"this_property": ["HSE06 single point with band energies (6 atoms, 144 k-points, bands at 6 k-points): 38 s on 16 vCPUs (AMD EPYC).", "HSE06+SOC single point with band energies (6 atoms, 144 k-points, bands at 1 k-point): 2.8 min on 16 vCPUs (AMD EPYC).", "Together these used 55 vCPU-minutes."]}}